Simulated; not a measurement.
{"material": "amorphous Ga₀.₅Zr₀.₅O₁.₅N₀.₁₇ on GaN", "family": "amorphous insulators on GaN and silicon carbide", "design": {"channel": "GaN", "host": "Zr", "guest": "Ga", "share": 0.5, "nitrogen": 0.1}, "what": "one cell of amorphous Ga₀.₅Zr₀.₅O₁.₅N₀.₁₇", "formula": "Ga21Zr21N7O63", "method": "Quenched from the melt with the learned potential PET-MAD, which also gave the vibrations, and relaxed with its cell in r²SCAN (our DFT code). The gap with vibrations is from one snapshot, so its difference from the gap at rest is noisy. A gap is at Γ. It passes over one filled level for every 20 anions, and up to as many empty ones that are spread over fewer than ten atoms. The optical permittivity is from r²SCAN in VASP.", "check_against_measurements": {"summary": "Barriers for holes were compared with 18 photoemission values from three groups, mostly of simple oxides on GaN. A change of insulator within one group's values was 0.63 eV off, against 1.03 eV for predicting no change, but among the metal oxides alone it was hardly better than predicting no change. Barriers for electrons failed the same check (1.6 eV off, no better than no change), and oxynitrides, the interface's own dipole and the other properties are unchecked.", "properties": {"barrier for holes": {"bar": "missed, with an error in a change of 0.63 eV, where 0.5 was allowed and predicting no change gives 1.03", "least_change_taken_as_resolved": "0.65 eV"}}, "failed": {"barrier for electrons": "an error in a change of 1.63 eV, against a bar of 0.50 and 1.60 for predicting no change"}}, "known_limit": "Against 12 measured cases on GaN and SiC, ten of this method's conduction edges were within about 0.8 eV, as often high as low. MgO's was about 3 eV too low, and that of an oxide of Al and Ti 1.5 eV too high. So a change in the barrier for electrons between insulators was no better than predicting none.", "caveats": ["By our own rule, a cell is partly crystallised if its cations' strongest Bragg peak is over half a perfect crystal's. Glassy ones have 0.15 to 0.4 of it, and some lie between.", "The hybrid's gaps of these glasses can miss those of real films by about 2 eV either way. Silica's is 9.9 eV against a measured 8.9 (Afanas'ev and Stesmans, 2000), and MgO's barriers on GaN are 2.3 eV for holes and 0.1 for electrons, against a measured 1.2 and 2.8 (Supardan and colleagues, 2019)."], "quench_ps": 15.0, "partly_crystallised": false, "density_g_cm3": 5.295, "optical_permittivity_zz": 4.237, "gap_ev": {"r2scan": 3.598, "hse06": 4.591, "dielectric_dependent_pbe0": 5.207, "dielectric_dependent_pbe0_with_vibrations": 5.169}, "cations": {"Ga": {"anions_around": 4.381, "median_bond_angstrom": 1.888}, "Zr": {"anions_around": 6.571, "median_bond_angstrom": 2.147}}, "largest_force_left_ev_angstrom": 0.025, "structure_from_learned_potential": {"lattice_angstrom": [[11.212, 0.0, 0.0], [0.0, 11.212, 0.0], [0.0, 0.0, 11.212]], "sites_fractional": [["O", 0.5253, 0.7239, 0.5091], ["O", 0.2506, 0.9369, 0.7542], ["O", 0.8427, 0.2131, 0.1994], ["O", 0.8839, 0.428, 0.4092], ["Ga", 0.162, 0.1836, 0.1996], ["Ga", 0.5468, 0.2949, 0.6643], ["Ga", 0.0763, 0.5392, 0.0321], ["Zr", 0.6912, 0.4261, 0.4292], ["O", 0.4314, 0.2508, 0.4496], ["O", 0.311, 0.703, 0.6203], ["N", 0.5422, 0.8024, 0.2694], ["Zr", 0.7068, 0.7353, 0.5831], ["O", 0.7166, 0.6147, 0.4457], ["O", 0.7404, 0.5373, 0.9057], ["O", 0.9313, 0.4736, 0.1032], ["Zr", 0.859, 0.93, 0.887], ["Ga", 0.948, 0.6525, 0.7724], ["O", 0.8522, 0.7473, 0.874], ["N", 0.0677, 0.7648, 0.7005], ["Ga", 0.389, 0.7457, 0.2323], ["O", 0.2081, 0.1972, 0.826], ["Ga", 0.1082, 0.3948, 0.3595], ["O", 0.7595, 0.3704, 0.5826], ["Ga", 0.9025, 0.535, 0.2801], ["O", 0.054, 0.0933, 0.3604], ["O", 0.2908, 0.0099, 0.9763], ["Ga", 0.5745, 0.3216, 0.9378], ["O", 0.4874, 0.7208, 0.9401], ["O", 0.659, 0.2622, 0.3526], ["O", 0.2251, 0.4638, 0.0365], ["O", 0.0628, 0.5893, 0.8753], ["O", 0.6013, 0.8754, 0.8297], ["O", 0.5545, 0.4522, 0.5823], ["Ga", 0.1613, 0.6737, 0.3151], ["O", 0.5532, 0.0192, 0.3444], ["O", 0.0282, 0.8849, 0.2482], ["N", 0.1003, 0.3053, 0.4973], ["O", 0.8647, 0.8126, 0.4853], ["O", 0.8417, 0.6112, 0.6539], ["Zr", 0.8699, 0.2219, 0.8041], ["Zr", 0.7187, 0.4816, 0.7326], ["Zr", 0.398, 0.4392, 0.2275], ["O", 0.637, 0.6553, 0.7351], ["Zr", 0.4088, 0.1171, 0.0959], ["O", 0.2969, 0.4808, 0.5797], ["N", 0.5249, 0.5116, 0.3389], ["O", 0.7444, 0.4762, 0.2409], ["O", 0.6891, 0.3419, 0.0552], ["Zr", 0.6462, 0.6438, 0.2724], ["O", 0.8058, 0.9633, 0.2674], ["Zr", 0.196, 0.585, 0.7038], ["Ga", 0.679, 0.2481, 0.1908], ["Zr", 0.3023, 0.3272, 0.9145], ["O", 0.9433, 0.2016, 0.638], ["O", 0.2376, 0.1277, 0.5801], ["O", 0.4479, 0.2116, 0.9437], ["O", 0.4581, 0.2841, 0.1782], ["Zr", 0.185, 0.9563, 0.3412], ["Ga", 0.5581, 0.155, 0.4294], ["O", 0.0596, 0.5178, 0.6292], ["Zr", 0.4301, 0.5762, 0.4968], ["Zr", 0.2913, 0.3041, 0.5316], ["O", 0.7388, 0.8844, 0.0265], ["Ga", 0.1388, 0.8317, 0.8408], ["O", 0.7502, 0.0803, 0.835], ["O", 0.6063, 0.1148, 0.1283], ["O", 0.0714, 0.9721, 0.5558], ["Zr", 0.1158, 0.0875, 0.9523], ["O", 0.3392, 0.9156, 0.4549], ["N", 0.038, 0.1043, 0.1163], ["O", 0.285, 0.0863, 0.2496], ["Zr", 0.6338, 0.0078, 0.7097], ["Ga", 0.9563, 0.8671, 0.6101], ["O", 0.8183, 0.8973, 0.7009], ["O", 0.2727, 0.7467, 0.8922], ["Ga", 0.7579, 0.4947, 0.0654], ["O", 0.4553, 0.0287, 0.7621], ["O", 0.0797, 0.325, 0.2148], ["O", 0.2751, 0.3966, 0.3473], ["Ga", 0.3147, 0.1117, 0.7274], ["Ga", 0.9299, 0.0706, 0.2392], ["Zr", 0.6373, 0.9445, 0.1672], ["Ga", 0.957, 0.2855, 0.1048], ["Ga", 0.0676, 0.1407, 0.5366], ["Ga", 0.89, 0.8292, 0.3257], ["O", 0.626, 0.9078, 0.5586], ["O", 0.4839, 0.9436, 0.0579], ["O", 0.4594, 0.4412, 0.9671], ["Zr", 0.3616, 0.595, 0.9613], ["Ga", 0.1013, 0.8258, 0.108], ["O", 0.2453, 0.2224, 0.0565], ["O", 0.841, 0.6901, 0.2582], ["Zr", 0.9468, 0.3884, 0.5813], ["N", 0.6528, 0.3148, 0.7941], ["N", 0.052, 0.8954, 0.9675], ["O", 0.3856, 0.2745, 0.7018], ["O", 0.8879, 0.3989, 0.7608], ["Ga", 0.5104, 0.8811, 0.431], ["O", 0.1381, 0.793, 0.4282], ["O", 0.6026, 0.1536, 0.5911], ["O", 0.9766, 0.2646, 0.9451], ["O", 0.2906, 0.4904, 0.8205], ["Zr", 0.2286, 0.8545, 0.5889], ["O", 0.0592, 0.5507, 0.3407], ["O", 0.6682, 0.6385, 0.0904], ["Zr", 0.4152, 0.8929, 0.8938], ["Zr", 0.6708, 0.7167, 0.9167], ["O", 0.1087, 0.6655, 0.1423], ["O", 0.3196, 0.647, 0.354], ["O", 0.9776, 0.0613, 0.8325], ["O", 0.2514, 0.8394, 0.2062], ["O", 0.3899, 0.6102, 0.1381]]}, "structure_after_r2scan": {"lattice_angstrom": [[10.816, 0.231, -0.056], [0.231, 11.391, 0.024], [-0.056, 0.024, 11.423]], "sites_fractional": [["O", 0.5448, 0.7215, 0.4573], ["O", 0.2632, 0.9286, 0.7519], ["O", 0.8357, 0.2159, 0.1945], ["O", 0.8985, 0.41, 0.4139], ["Ga", 0.1762, 0.1985, 0.1959], ["Ga", 0.5534, 0.2838, 0.6698], ["Ga", 0.0735, 0.5393, 0.0238], ["Zr", 0.6844, 0.4122, 0.4278], ["O", 0.414, 0.2047, 0.4338], ["O", 0.3163, 0.7084, 0.6099], ["N", 0.533, 0.8135, 0.2521], ["Zr", 0.7013, 0.7273, 0.5756], ["O", 0.744, 0.5998, 0.4477], ["O", 0.7238, 0.5547, 0.9126], ["O", 0.9257, 0.4729, 0.0751], ["Zr", 0.8589, 0.9355, 0.8921], ["Ga", 0.948, 0.667, 0.7846], ["O", 0.8546, 0.754, 0.8905], ["N", 0.0664, 0.7621, 0.7031], ["Ga", 0.3827, 0.7432, 0.2156], ["O", 0.2036, 0.1975, 0.8322], ["Ga", 0.0879, 0.3947, 0.3649], ["O", 0.7576, 0.3972, 0.5886], ["Ga", 0.8796, 0.5606, 0.3389], ["O", 0.0467, 0.0735, 0.3794], ["O", 0.2933, 0.0125, 0.9685], ["Ga", 0.5837, 0.3241, 0.9376], ["O", 0.4956, 0.7098, 0.9201], ["O", 0.6648, 0.2526, 0.3577], ["O", 0.2293, 0.4593, 0.0256], ["O", 0.0641, 0.5842, 0.8693], ["O", 0.6144, 0.8665, 0.8341], ["O", 0.5243, 0.3936, 0.5465], ["Ga", 0.1408, 0.69, 0.3121], ["O", 0.5914, 0.0073, 0.3594], ["O", 0.0391, 0.8383, 0.248], ["N", 0.1075, 0.2982, 0.501], ["O", 0.859, 0.8149, 0.4895], ["O", 0.8181, 0.6343, 0.688], ["Zr", 0.8679, 0.2187, 0.8111], ["Zr", 0.7211, 0.4848, 0.7481], ["Zr", 0.3896, 0.4594, 0.2408], ["O", 0.5866, 0.5984, 0.6506], ["Zr", 0.4078, 0.1074, 0.0789], ["O", 0.293, 0.4863, 0.5662], ["N", 0.5241, 0.5144, 0.356], ["O", 0.7484, 0.4851, 0.2506], ["O", 0.7001, 0.348, 0.0554], ["Zr", 0.6345, 0.6517, 0.2916], ["O", 0.8189, 0.9728, 0.2649], ["Zr", 0.1912, 0.5889, 0.6866], ["Ga", 0.6548, 0.2586, 0.1916], ["Zr", 0.302, 0.3327, 0.9055], ["O", 0.9408, 0.2011, 0.6459], ["O", 0.2439, 0.1205, 0.5861], ["O", 0.4556, 0.2193, 0.9479], ["O", 0.4874, 0.3262, 0.1796], ["Zr", 0.187, 0.9628, 0.3056], ["Ga", 0.5685, 0.1449, 0.4354], ["O", 0.0443, 0.5224, 0.6222], ["Zr", 0.4464, 0.574, 0.5235], ["Zr", 0.3043, 0.3, 0.5259], ["O", 0.75, 0.8896, 0.0392], ["Ga", 0.1419, 0.8409, 0.8316], ["O", 0.7434, 0.0825, 0.8414], ["O", 0.5947, 0.1156, 0.1413], ["O", 0.0682, 0.9754, 0.5892], ["Zr", 0.1115, 0.0893, 0.9644], ["O", 0.3401, 0.9263, 0.4369], ["N", 0.0761, 0.069, 0.1506], ["O", 0.3079, 0.092, 0.2381], ["Zr", 0.637, 0.9993, 0.7115], ["Ga", 0.9538, 0.8673, 0.6139], ["O", 0.8191, 0.9047, 0.7087], ["O", 0.272, 0.7543, 0.903], ["Ga", 0.7509, 0.5043, 0.076], ["O", 0.4605, 0.0313, 0.7725], ["O", 0.0653, 0.3214, 0.2194], ["O", 0.2641, 0.3864, 0.3406], ["Ga", 0.3112, 0.1121, 0.7339], ["Ga", 0.934, 0.0878, 0.2451], ["Zr", 0.6421, 0.9479, 0.1775], ["Ga", 0.9342, 0.3117, 0.1083], ["Ga", 0.0713, 0.1352, 0.5417], ["Ga", 0.8915, 0.8392, 0.332], ["O", 0.6016, 0.8891, 0.5753], ["O", 0.4969, 0.9415, 0.0446], ["O", 0.4644, 0.4436, 0.9369], ["Zr", 0.361, 0.5945, 0.9515], ["Ga", 0.1023, 0.8158, 0.0919], ["O", 0.2451, 0.2253, 0.0506], ["O", 0.8231, 0.7081, 0.2723], ["Zr", 0.9514, 0.3788, 0.5921], ["N", 0.6622, 0.3152, 0.7941], ["N", 0.052, 0.901, 0.9616], ["O", 0.3849, 0.2698, 0.7037], ["O", 0.8936, 0.3953, 0.7712], ["Ga", 0.508, 0.8824, 0.4174], ["O", 0.1411, 0.8113, 0.4317], ["O", 0.6146, 0.1449, 0.5958], ["O", 0.9701, 0.239, 0.9692], ["O", 0.2854, 0.4967, 0.8083], ["Zr", 0.2355, 0.8705, 0.5734], ["O", 0.0497, 0.5618, 0.346], ["O", 0.6632, 0.6465, 0.1091], ["Zr", 0.419, 0.8873, 0.8876], ["Zr", 0.6786, 0.7343, 0.9542], ["O", 0.1139, 0.6583, 0.1261], ["O", 0.307, 0.6472, 0.3286], ["O", 0.9788, 0.0647, 0.8359], ["O", 0.2557, 0.8498, 0.1756], ["O", 0.4022, 0.6067, 0.1254]]}, "run_times": ["r²SCAN and HSE06 on the channel's crystal in our DFT code (4 atoms): 11 s on 16 vCPUs (Intel Xeon).", "melt, quench and vibrations of the glass with PET-MAD, 6 runs (112 atoms): 2,279 to 2,436 s each on 4 vCPUs (AMD EPYC).", "r²SCAN relaxation of the glass in our DFT code, 6 runs (112 atoms): 218 to 1,374 s each on 16 vCPUs (AMD EPYC, Intel Xeon).", "levels of the glass in our DFT code, once with HSE06 and twice with dielectric-dependent PBE0, 6 runs (112 atoms): 276 to 1,089 s each on 16 vCPUs (AMD EPYC, Intel Xeon).", "melt and quench of the insulator on the channel with PET-MAD, 10 runs (294 atoms): 595 to 1,706 s each on 16 vCPUs (AMD EPYC, Intel Xeon).", "r²SCAN relaxation of the stack in our DFT code, 10 runs (384 atoms): 383 to 721 s each on 16 vCPUs (AMD EPYC, Intel Xeon)."]}